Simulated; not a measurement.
{"formula": "Ca2CuO3", "space_group": "Immm", "property": "sound speeds, the Debye temperature, and rough estimates of the thermal conductivity", "method": {"name": "Christoffel's equation for sound, starting from the crystal as relaxed in vdW-DF-cx", "program": "VASP 6.6.1", "run_in": "vdW-DF-cx", "by_quantity": ["Debye temperature, longitudinal speed of sound, transverse speed of sound: vdW-DF-cx, from the elastic constants"], "in_general": "The elastic constants, from strained cells in the ground state's own method, give the speeds and the Debye temperature. Cahill's model gives the conductivity of a glass, and Slack's formula a rough one for the crystal, with no scattering calculated and the anharmonicity guessed from Poisson's ratio. In our test on 51 measured crystals, with r²SCAN's elastic constants, Slack's was typically off by a factor of 2.6, either way. The ground state's own program gives the stresses. Our own scripts fit the elastic constants to them, and apply the published formulas."}, "structure": {"cell": {"a": 3.225, "b": 3.788, "c": 12.065}, "sites": [["Ca", "4i", 0, 0, 0.351], ["Cu", "2a", 0, 0, 0], ["O", "2d", 0.5, 0, 0.5], ["O", "4i", 0, 0, 0.1608]], "relaxed_in": "vdW-DF-cx", "starting_structure": "a measured one from the Crystallography Open Database"}, "values": {"longitudinal_sound_speed_of_a_polycrystal_in_km/s": 7.02, "shear_sound_speed_of_a_polycrystal_in_km/s": 3.99, "Debye_mean_of_the_sound_speeds_in_km/s": 4.35, "highest_sound_speed_in_any_direction_in_km/s": 8.33, "lowest_sound_speed_in_any_direction_in_km/s": 3.1, "acoustic_impedance_of_a_polycrystal_in_MRayl": 30.3, "Debye_temperature_from_the_elastic_constants_in_K": 562, "least_lattice_thermal_conductivity_at_300_K_by_Cahill's_model_in_W/(m_K)": 1.26, "lattice_thermal_conductivity_at_300_K_by_Slack's_formula_in_W/(m_K)": 17.4}, "notes_on_the_results": {"notes": ["Sound, from the elastic constants by VASP's vdW-DF-cx: in a polycrystal 7.02 km/s lengthwise and 3.99 in shear, from a bulk modulus of 121 GPa, a shear modulus of 68.9 GPa and a density of 4.32 g/cm³. Its acoustic impedance is 30.3 MRayl.", "The three waves' speeds in km/s are 6.56, 3.31 and 3.10 along a; 7.92, 4.92 and 3.10 along b; 8.00, 4.92 and 3.31 along c. Over all directions they range from 3.10 to 8.33.", "Debye temperature: 562 K, from a mean speed of 4.35 km/s, which is over the single crystal's directions and weights the slowest waves most.", "Cahill's model gives 1.26 W/(m K) at 300 K for the conductivity that its lattice would have as a glass, which is roughly the least that it could have.", "Slack's formula gives 17 W/(m K) at 300 K, for 6 atoms in the primitive cell and a Grüneisen parameter of 1.55, which is only guessed from Poisson's ratio, 0.26. No scattering of phonons was calculated."]}, "run_times": {"this_calculation": ["The learned potential PET-OMat, finite-difference Hessian to precondition DFT's relaxation, 9 runs (12 atoms): 9 to 11 s each on 4 vCPUs (AMD EPYC), summing to 92 s.", "VASP, vdW-DF-cx relaxation in a fixed cell for the elastic constants, 9 runs (12 atoms, 12×12×12 k-mesh, spin-polarised): from 47 min to 2.9 h (both of those: 2 steps) on 16 vCPUs (AMD EPYC), summing to 15 h.", "Together these used 237 vCPU-hours."]}}